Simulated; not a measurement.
{"formula": "AgCoCrF6", "space_group": "P-31c", "property": "magnetic ground state among collinear orders", "method": {"name": "r²SCAN+U (U = 2.3 eV on Co and 1 eV on Cr)", "program": "dft", "known_error": "On oxides and halides with a U in our tests, it told rightly whether a magnet has a net moment or is an antiferromagnet in 158 of 184, missed measured ordered moments by 0.3 μB on average, and gave an order to 10 of 11 that really have none. Its competing phases and elements may have used any of our builds. Put on one zero, their energies agreed within 0.13 meV per atom in nine of ten, but about one magnetic run in fifty ended in another state."}, "notes": ["The moments are spins alone, and a site's is that within a sphere whose radius is about 0.4 of its atom's shortest bond.", "In our tests on five chlorides and bromides, the gap in r²SCAN with a U was up to 1.5 eV too narrow. We have tested no fluoride, whose gap may be several eV too narrow."], "caution": "Some of these results are doubtful; see the notes after them.", "values": {"magnetic_order": "ferromagnetic", "kind_of_order_is_decided_in_this_method": false, "net_moment_μB_per_formula_unit": 6.0, "magnetisation_T": 0.56, "site_moments_μB": {"Co": 2.65, "Cr": 2.42, "F": 0.04}, "list_of_orders": [{"order": "spins opposed in none of the Co–Cr pairs at 3.05 Å and all at 5.12 Å", "energy_meV_per_magnetic_atom": 0.0}, {"order": "spins opposed in none of the Co–Cr pairs at 3.05 Å and half at 5.12 Å", "energy_meV_per_magnetic_atom": 0.0}, {"order": "parallel spins", "energy_meV_per_magnetic_atom": 0}, {"order": "spins opposed in 1/3 of the Co–Cr pairs at 3.05 Å and all at 5.12 Å", "energy_meV_per_magnetic_atom": 0.6}, {"order": "Co opposed to Cr (spins opposed in all of the Co–Cr pairs at 3.05 Å and all at 5.12 Å)", "energy_meV_per_magnetic_atom": 1.7}]}, "structure": {"cell": {"a": 5.287, "c": 10.243}, "sites": [["Ag", "2b", 0, 0, 0], ["Co", "2c", "1/3", "2/3", 0.25], ["Cr", "2d", "2/3", "1/3", 0.25], ["F", "12i", 0.0185, 0.373, 0.6481]], "relaxed_in": "r²SCAN+U (U = 2.3 eV on Co and 1 eV on Cr)", "starting_structure": "a calculated one from the Alexandria database"}, "ground_state": {"method": "r²SCAN+U", "program": "dft", "energy_above_hull_meV_per_atom": 29}, "notes_on_the_results": {"notes": ["By their coarse meshes of k-points, the list's energies can be several meV off.", "The magnetic order is undecided, since the lowest states are too close to rank with confidence. One of them has opposed spins and no net moment, and the values are for another.", "This is the lowest state found from 15 collinear starts. The list's distances and energies, per Co or Cr atom, are from rougher runs with fewer k-points, on the structure relaxed from parallel spins. With the full k-points, and relaxed only where that promised a gain, the best other state lies within 0.1 meV per Co or Cr atom of it. The gap depends on the order: in r²SCAN+U and on the same k-points, another state, with opposed spins and no net moment, has a gap that is 0.14 eV wider. The list leaves out further states, from +0.6 up.", "The electrons with a U may settle in several states, and this is the lowest that a search found in this cell."]}}